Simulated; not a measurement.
{"formula": "V2ZnN", "space_group": "P6_3/mmc", "property": "relaxed structure and formation energy", "method": {"name": "r²SCAN", "program": "dft", "known_error": "On magnetic metals in our tests, it missed measured formation enthalpies by 0.08 eV per atom and volumes by 2% on average. Its competing phases and elements may have used any of our builds. Put on one zero, their energies agreed within 0.13 meV per atom in nine of ten, but about one magnetic run in fifty ended in another state."}, "notes": ["A learned potential took the relaxation's first steps, and DFT finished it. No distortion of lower symmetry was looked for, except any that an order of spins or orbitals brings, so the crystal may be unstable against one.", "The hull is built from a list of measured and predicted phases of these elements, in the same method. Most of those were relaxed by a learned potential and then loosely by DFT, which in a few left the potential's cell as it was.", "In our tests the cohesive energies of 22 transition metals missed by 0.4 eV per atom on average, and a compound carries its elements' errors in proportion.", "The states at the Fermi level are averaged over about 0.1 eV.", "The formation energy is relative to bcc V, hcp Zn and N₂ molecules.", "Our list of phases has no other structure of this formula, so none was compared.", "r²SCAN can give a metal moments that are too large, or that the real one lacks, and can choose the wrong order."], "values": {"formation_energy_eV_per_atom": -0.759, "energy_above_hull_meV_per_atom": 64, "cohesive_energy_eV_per_atom": 4.66, "band_gap_eV": 0.0, "states_at_fermi_level_per_eV_per_atom": 0.45, "unenhanced_sommerfeld_coefficient_mJ_per_K2_per_mol_of_atoms": 1.06, "density_g_per_cm3": 6.49, "volume_Å3_per_atom": 11.6, "magnetic_order": "antiferromagnetic", "kind_of_order_is_decided_in_this_method": true, "net_moment_μB_per_formula_unit": 0.0, "dimensions_of_bonding": 3, "is_polar": false, "nearest_neighbours_Å": {"V–N": 1.99, "V–Zn": 2.72}, "neighbours": {"V": "3 N at 1.99 Å, 3 Zn at 2.72 Å and 9 V (3 at 2.76 and 6 at 2.87 Å)", "Zn": "6 V at 2.72 Å and 6 Zn at 2.87 Å [anticuboctahedron]", "N": "6 V at 1.99 Å [NV₆ octahedron]"}, "lowest_mixture_of_other_formulas": [{"formula": "V3Zn2N", "space_group": "P4_132", "share_of_atoms": 0.75, "formation_energy_eV_per_atom": -0.646, "structure_is_from": "the Materials Project"}, {"formula": "VN", "space_group": "P-6m2", "share_of_atoms": 0.25, "formation_energy_eV_per_atom": -1.355, "structure_is_from": "the Materials Project"}], "energy_above_that_mixture_meV_per_atom": 64}, "structure": {"cell": {"a": 2.865, "c": 13.05}, "sites": [["V", "4f", "1/3", "2/3", 0.5848], ["Zn", "2c", "1/3", "2/3", 0.25], ["N", "2a", 0, 0, 0]], "relaxed_in": "r²SCAN", "before_relaxation": {"source": "a calculated one from the Open Quantum Materials Database", "space_group": "P6_3/mmc", "cell": {"a": 2.893, "c": 12.901}, "sites": [["V", "4f", "1/3", "2/3", 0.5828], ["Zn", "2c", "1/3", "2/3", 0.25], ["N", "2a", 0, 0, 0]]}}, "notes_on_the_results": {"notes": ["Through its 3 N, V shares edges with 3 V, and corners with 9 V (V–N–V 92 to 180°). That count leaves out Zn."]}, "run_times": {"relaxation_and_ground_state": ["The learned potential PET-OMat, first guess at the structure, which DFT may not use (8 atoms): 8 s on 4 vCPUs (AMD EPYC).", "r²SCAN single point, 10 runs: from 6 s (8 atoms, 432 k-points, light settings) to 27 s (8 atoms, 432 k-points, spin-polarised, light settings) on 4 vCPUs (Intel Xeon), summing to 2.8 min.", "r²SCAN single point, 5 runs (16 atoms, spin-polarised): from 5 s (216 k-points, light settings) to 18 s (480 k-points) on 16 vCPUs, summing to 68 s.", "r²SCAN relaxation, 3 runs (spin-polarised): from 8 s (8 atoms, 507 k-points, 5 steps) to 22 s (16 atoms, 216 k-points, 6 steps) on 16 vCPUs (Intel Xeon), summing to 40 s.", "r²SCAN relaxation (8 atoms, 507 k-points, 7 steps): 25 s on 4 vCPUs (Intel Xeon).", "r²SCAN single point with band energies (16 atoms, 480 k-points, bands at 234 k-points, spin-polarised): 75 s on 16 vCPUs (Intel Xeon).", "Together these used 62 vCPU-minutes."]}}